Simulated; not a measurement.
{"material": "amorphous SiO₂/largely crystalline HfO₂ with an oxide layer of 75% C and 25% Al", "family": "dipole layers between amorphous silica and largely crystalline hafnia", "design": {"dopant": "C", "codopant": "Al", "share": 25}, "added_cations_1e14_per_cm2": {"Al": 1.81, "C": 5.44}, "method": "Learned potentials made this structure. NEP89 quenched the two films, and PET-MAD relaxed them, and then, with every mass set to 25 u, melted the middle of the stack at 5000 K, held it at 3200 K for 4.5 ps, cooled it to 1400 K in 9 ps and then to 100 K, and relaxed it. r²SCAN in our DFT code at 500 eV (PAW, Γ point, dipole correction) then relaxed it for up to 12 steps, towards 0.12 eV/Å. Atoms tagged 0 stayed where the potentials put them, and those tagged 2 moved as one body. The undoped stacks' and crystalline oxides' values were calculated beforehand in our DFT code, with the same PAW files. A threshold shift is the vacuum step of a blank, which is the same stack with a layer of HfO₂, less this stack's. In trials with C alone, no chain of bonds joined the silica to the hafnia in 12 of 16 cells. The shift of such a cell is that of two separate faces with the oxide between them, and not of a bonded gate stack. About half of the carbon was free CO₂.", "check_against_measurements": {"summary": "This method missed its check against measured shifts twice. At first, against the stack with no layer, only three of La, Al, Y, Mg and Sc had the right sign, where four were asked. The blank was brought in after that, and Ti, Ta, Sr and three lanthanides were tried, the last with Y standing in for them in the melt. Differences between layers were then 0.32 V off (root mean square), where 0.25 was allowed and predicting no change gives 0.44. Against the blank, ten of the 11 shifts were too negative, and two of the three measured as positive weren't reproduced. The most negative shift was about twice the largest reported for it, and for the four new elements with negative measured shifts, differences were no better than predicting none. So the check supports a large change's direction, and not its size. Most measured doses are unknown, and two values are inferred from abstracts. The other elements, and the gap, thickness and energy, are unchecked.", "properties": {"threshold shift": {"bar": "missed, with differences between layers 0.32 V off, where 0.25 was allowed and predicting no change gives 0.44, and two of three measured positive shifts not reproduced", "least_change_taken_as_resolved": "0.75 V"}}}, "limits": "There is no silicon channel, gate metal or fixed charge, and the layer was put at the interface by hand. The potentials have no explicit long-range electrostatics. PET-MAD's energies favour large dipoles more than r²SCAN's do, so it probably exaggerates differences between layers. The slab's free faces can set its gap. The melt's height is fixed by an assumed volume for each oxide, which the added thickness mostly repeats.", "zero_of_the_shifts": "The blank only adds HfO₂ to HfO₂, which should shift nothing, yet its vacuum step lies 0.26 ± 0.05 V from that of the stack with no layer, for an unknown cause. So the zero of these shifts is unsure by about that much, and those from the blank were mostly more negative than the measured ones.", "cells": 121, "threshold_shift_V": {"mean": -0.354, "standard_error": 0.119}, "added_thickness_angstrom": {"mean": 3.407, "standard_error": 0.037}, "slab_gap_r2SCAN_plus_HSE06_opening_eV": {"mean": 4.698, "standard_error": 0.081}, "energy_per_cation_from_crystalline_oxide_eV": {"mean": 0.011, "standard_error": 0.038}, "single_cells_shifts_V": [-0.09, -1.8, -0.87, -1.75, -1.52, 0.98, -1.04, 0.22, -0.7, 1.14, 0.61, -1.09, -2.26, -2.81, -1.23, -2.64, -0.58, 2.29, -1.91, -2.63, -1.04, 0.93, 1.1, -0.66, 1.58, -0.14, -0.06, 0.22, 1.4, -0.99, -1.76, 0.72, -0.63, -1.75, -2.14, -0.31, -1.9, -1.48, -0.64, -0.12, 0.49, 1.17, -0.31, 1.99, -1.15, 2.45, 0.04, -0.26, -0.44, -1.39, 0.64, 1.52, -0.65, -1.56, -1.31, -0.36, -0.85, 0.24, -1.39, 0.07, 2.03, -1.87, -0.36, 1.04, 0.7, 0.49, 0.07, 1.63, 2.14, -0.35, 0.37, -1.06, -3.4, -5.32, -0.17, 0.7, -2.79, -2.35, 0.07, 0.66, -0.57, -0.83, -1.02, -1.9, -0.63, 0.45, -1.07, 1.53, -0.41, 0.33, 0.16, -0.54, 0.9, -1.05, 0.03, -0.45, -1.65, 0.23, 1.5, -0.76, -0.74, -2.62, 0.55, -0.8, 0.37, -0.92, 0.32, -1.23, 0.14, 0.47, -1.03, -1.38, -0.34, 1.15, 0.79, 1.23, 2.21, -1.15, 0.32, 0.62, -0.86], "report": "Means over 121 cells, each ± its standard error. Learned potentials melted, quenched and relaxed them, and r²SCAN relaxed their middles further.\nLeft out: 4 because the gap was under 0.2 eV; 3 because an atom of the melt reached an outer face.\nThreshold shift from the blank: −0.35 ± 0.12 V. Single cells scatter by 1.31 V, with quartiles of −1.09, −0.36 and +0.49 V.\nThat is a dipole of −0.13 ± 0.04 D for each added cation, counted positive where the hafnia's side is positive.\nFrom the stack with no layer, the shift would be −0.09 ± 0.12 V. The check against measurements didn't settle which zero is better.\nFormal ionic charges on the same atoms, with no electronic screening, would give −0.06 ± 0.41 V from the blank.\nIn 4 of the cells, HSE06 at fixed atoms moves the shift by −0.05 ± 0.02 V. That isn't included.\nMeasured with Al alone, in other stacks: +40 mV for each 10¹⁴/cm² (Suarez-Segovia et al., IEEE Electron Device Letters), and +0.12 V for 0.56 nm of its oxide (Zheng et al., IEEE Transactions on Electron Devices, 2022).\nNo measured shift was compared for C.\nAl: effective coordination number 4.0, with Al–O bonds of 1.78 Å. Of its oxygens, 21% also bind Si and 59% Hf. Its depths have a standard deviation of 1.9 Å.\nC: effective coordination number 2.3, with C–O bonds of 1.20 Å. Of its oxygens, 4% also bind Si and 34% Hf. Its depths have a standard deviation of 1.3 Å.\nAgainst the stack with no layer, Si–O–Si bridges change by +2.8 ± 0.1 a cell, and oxygens on just one Si by −5.5 ± 0.3. Against the blank, whose HfO₂ itself opens about two bridges, they change by +4.8 ± 0.1 and −9.6 ± 0.3.\nCells with an O–O bond: 4.\nThickness added to the stack with no layer: +3.41 ± 0.04 Å. The melt was held 3.28 Å taller, by an assumed 45.2 Å³ for each added cation with its oxygen, so this thickness mostly repeats an input.\nGap of the whole slab: 4.70 ± 0.08 eV, against 5.09 in the blank. It is r²SCAN's mean of 3.70 eV, plus the 1.00 eV that HSE06 adds in 4 of the cells.\nIn r²SCAN the highest filled state lies 95% on O, with 21% in the two unmelted outer layers. In r²SCAN the lowest empty state lies 46% on O, 45% on Hf, with 66% in the two unmelted outer layers. A state's shares are as our DFT code divides it among the atoms, and another division would give other shares.\nEnergy to take in a cation from Al₂O₃ (space group 167, relaxed in r²SCAN in VASP) and CO₂ (space group 205, relaxed in r²SCAN in VASP): +0.01 ± 0.04 eV. It includes what the fast quench leaves in the glass.\nIn trials with C alone, no chain of bonds joined the silica to the hafnia in 12 of 16 cells. The shift of such a cell is that of two separate faces with the oxide between them, and not of a bonded gate stack. About half of the carbon was free CO₂.\nr²SCAN's root mean square force on the melted atoms was 0.25 eV/Å before it relaxed them. The largest force left in a cell has a median of 0.64 eV/Å, and is at most 3.42.", "run_times": ["melt and quench of 2 cells with the learned potential PET-MAD, 64 runs (167 atoms): 2,160 to 5,905 s each on 4 vCPUs (AMD EPYC, Intel Xeon).", "r²SCAN relaxation in our DFT code, 125 runs (167 atoms): 148 to 845 s each on 16 vCPUs (AMD EPYC, Intel Xeon).", "HSE06 single point in our DFT code, 4 runs (167 atoms): 375 to 515 s each on 16 vCPUs (AMD EPYC)."]}